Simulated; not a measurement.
{"formula": "Y4B3C4", "space_group": "P-1", "property": "relaxed structure and formation energy", "method": {"name": "r²SCAN", "program": "dft", "known_error": "On alloys and other crystals with few anions or none in our tests, it missed measured formation enthalpies by 0.05 eV per atom and volumes by 1.5% on average. Its competing phases and elements may have used any of our builds. Put on one zero, their energies agreed within 0.13 meV per atom in nine of ten, but about one magnetic run in fifty ended in another state."}, "notes": ["A learned potential took the relaxation's first steps, and DFT finished it. No distortion of lower symmetry was looked for, except any that an order of spins or orbitals brings, so the crystal may be unstable against one.", "The hull is built from a list of measured and predicted phases of these elements, in the same method. Most of those were relaxed by a learned potential and then loosely by DFT, which in a few left the potential's cell as it was.", "In our tests the cohesive energies of 22 transition metals missed by 0.4 eV per atom on average, and a compound carries its elements' errors in proportion.", "The states at the Fermi level are averaged over about 0.1 eV.", "A label such as Y1 counts that element's sites, in the structure's order.", "The formation energy is relative to hcp Y (ferromagnetic in r²SCAN, unlike the real metal; the moments lower that metal by about 40 meV per Y atom), α-rhombohedral B and graphite.", "Our list of phases has no other structure of this formula, so none was compared."], "structure": {"cell": {"a": 3.571, "b": 3.604, "c": 11.995, "alpha": 92.61, "beta": 97.17, "gamma": 90.2}, "sites": [["Y", "2i", 0.2257, 0.9778, 0.3487], ["Y", "2i", 0.3685, 0.5506, 0.8621], ["B", "1a", 0, 0, 0], ["B", "2i", 0.1966, 0.5071, 0.5469], ["C", "2i", 0.1263, 0.9406, 0.1185], ["C", "2i", 0.2803, 0.5254, 0.6702]], "relaxed_in": "r²SCAN", "before_relaxation": {"source": "a calculated one from the Open Quantum Materials Database", "space_group": "P-1", "cell": {"a": 3.549, "b": 3.612, "c": 12.02, "alpha": 92.89, "beta": 97.91, "gamma": 90.1}, "sites": [["Y", "2i", 0.2064, 0.9787, 0.3502], ["Y", "2i", 0.3975, 0.5548, 0.8606], ["B", "1a", 0, 0, 0], ["B", "2i", 0.2169, 0.5052, 0.5439], ["C", "2i", 0.0938, 0.9384, 0.1209], ["C", "2i", 0.3007, 0.5248, 0.6684]]}}, "values": {"formation_energy_eV_per_atom": -0.607, "energy_above_hull_meV_per_atom": 0, "cohesive_energy_eV_per_atom": 6.56, "band_gap_eV": 0.0, "states_at_fermi_level_per_eV_per_atom": 0.17, "unenhanced_sommerfeld_coefficient_mJ_per_K2_per_mol_of_atoms": 0.4, "density_g_per_cm3": 4.73, "volume_Å3_per_atom": 13.91, "magnetic_order": "none", "dimensions_of_bonding": 3, "is_polar": false, "nearest_neighbours_Å": {"B–C": 1.46, "Y–C": 2.28}, "neighbours": {"Y1": "5 C at 2.54 to 2.74 Å, 6 B at 2.75 to 3.00 Å and 8 Y at 3.55 to 3.60 Å", "Y2": "5 C at 2.28 to 2.57 Å, 3 B (1 at 2.72 and 2 at 3.04 Å) and 9 Y at 3.36 to 3.60 Å [1 more B at 3.34 Å]", "B1": "2 C at 1.46 Å (180° apart) and 2 Y at 2.72 Å", "B2": "1 C at 1.47 Å, 1 B at 1.69 Å (C–B–B 136°) and 6 Y at 2.75 to 3.00 Å", "C1": "1 B at 1.46 Å and 5 Y at 2.53 to 2.74 Å", "C2": "1 B at 1.47 Å and 5 Y at 2.28 to 2.56 Å"}, "lowest_mixture_of_other_formulas": [{"formula": "Y2BC2", "space_group": "I4/mmm", "share_of_atoms": 0.682, "formation_energy_eV_per_atom": -0.593, "structure_is_by_analogy": true}, {"formula": "Y2B3C2", "space_group": "Cmmm", "share_of_atoms": 0.318, "formation_energy_eV_per_atom": -0.607, "structure_is_from": "the Materials Project"}], "energy_above_that_mixture_meV_per_atom": -10}, "notes_on_the_results": {"notes": ["Through its 5 C, each Y shares edges with 8 Y, and corners with 4 Y (Y–C–Y 170°). That count leaves out B.", "No lower state came from starting with parallel spins."]}, "run_times": {"relaxation_and_ground_state": ["The learned potential PET-MAD, first guess at the structure, which DFT may not use (11 atoms): 12 s on 4 vCPUs (AMD EPYC).", "r²SCAN single point (11 atoms, 64 k-points, spin-polarised): 15 s on 4 vCPUs (AMD EPYC).", "r²SCAN single point, 4 runs (11 atoms): from 6 s (224 k-points, light settings) to 14 s (616 k-points) on 16 vCPUs (AMD EPYC), summing to 41 s.", "r²SCAN relaxation (11 atoms, 270 k-points, 7 steps): 17 s on 16 vCPUs (AMD EPYC).", "r²SCAN single point with band energies (11 atoms, 324 k-points, bands at 760 k-points): 17 s on 16 vCPUs (AMD EPYC).", "Together these used 22 vCPU-minutes."]}}